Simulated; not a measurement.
{"formula": "V2Cr4Ga3N3", "space_group": "C2/c", "property": "relaxed structure and formation energy", "method": {"name": "r²SCAN", "program": "dft", "known_error": "On magnetic metals in our tests, it missed measured formation enthalpies by 0.08 eV per atom and volumes by 2% on average. Its competing phases and elements may have used any of our builds. Put on one zero, their energies agreed within 0.13 meV per atom in nine of ten, but about one magnetic run in fifty ended in another state."}, "notes": ["A learned potential took the relaxation's first steps, and DFT finished it. No distortion of lower symmetry was looked for, except any that an order of spins or orbitals brings, so the crystal may be unstable against one.", "The hull is built from a list of measured and predicted phases of these elements, in the same method. Most of those were relaxed by a learned potential and then loosely by DFT, which in a few left the potential's cell as it was.", "In our tests the cohesive energies of 22 transition metals missed by 0.4 eV per atom on average, and a compound carries its elements' errors in proportion.", "The states at the Fermi level are averaged over about 0.1 eV.", "A label such as Cr1 counts that element's sites, in the structure's order.", "Our list of phases has no other structure of this formula, so none was compared.", "A non-collinear magnetic order, of which none was calculated, may be lower.", "r²SCAN can give a metal moments that are too large, or that the real one lacks, and can choose the wrong order."], "values": {"formation_energy_eV_per_atom": -0.608, "energy_above_hull_meV_per_atom": 50, "cohesive_energy_eV_per_atom": 4.46, "band_gap_eV": 0.0, "states_at_fermi_level_per_eV_per_atom": 0.25, "unenhanced_sommerfeld_coefficient_mJ_per_K2_per_mol_of_atoms": 0.59, "density_g_per_cm3": 6.59, "volume_Å3_per_atom": 11.78, "magnetic_order": "antiferromagnetic", "kind_of_order_is_decided_in_this_method": true, "net_moment_μB_per_formula_unit": 0.0, "dimensions_of_bonding": 3, "is_polar": false, "nearest_neighbours_Å": {"V–N": 2.0, "Cr–N": 2.02, "Cr–Ga": 2.67}, "neighbours": {"V": "3 N (1 at 2.00 and 2 at 2.02 Å), 3 Ga (2 at 2.70 and 1 at 2.71 Å), 1 V at 2.77 Å and 8 Cr at 2.82 to 2.91 Å", "Cr1 and Cr2": "3 N at 2.02 to 2.05 Å, 3 Ga at 2.67 Å, 4 V at 2.82 to 2.91 Å and 5 Cr at 2.88 to 2.90 Å", "Ga1 and Ga2": "4 Cr at 2.67 Å, 2 V at 2.70 to 2.71 Å and 6 Ga at 2.84 to 2.93 Å [anticuboctahedron]", "N1": "2 V at 2.00 Å and 4 Cr (2 at 2.04 and 2 at 2.05 Å) [NV₂Cr₄ octahedron]", "N2": "2 V at 2.02 Å and 4 Cr (1 at 2.02, 1 at 2.03 and 2 at 2.05 Å) [NV₂Cr₄ octahedron]"}, "lowest_mixture_of_other_formulas": [{"formula": "CrGa", "space_group": "P4/mmm", "share_of_atoms": 0.5, "formation_energy_eV_per_atom": -0.126, "structure_is_by_analogy": true}, {"formula": "VN", "space_group": "P-6m2", "share_of_atoms": 0.333, "formation_energy_eV_per_atom": -1.355, "structure_is_from": "the Materials Project"}, {"formula": "CrN", "space_group": "Fm-3m", "share_of_atoms": 0.167, "formation_energy_eV_per_atom": -0.862, "structure_is_from": "the Materials Project"}], "energy_above_that_mixture_meV_per_atom": 50}, "structure": {"cell": {"a": 8.701, "b": 5, "c": 13.315, "beta": 102.65}, "sites": [["V", "8f", 0.0552, 0.0841, 0.9154], ["Cr", "8f", 0.1135, 0.4175, 0.0906], ["Cr", "8f", 0.2194, 0.4157, 0.4094], ["Ga", "4e", 0, 0.5888, 0.25], ["Ga", "8f", 0.1638, 0.0802, 0.2499], ["N", "4c", 0.25, 0.25, 0], ["N", "8f", 0.0847, 0.2539, 0.4999]], "relaxed_in": "r²SCAN", "before_relaxation": {"source": "a calculated one from the Open Quantum Materials Database", "space_group": "C2/c", "cell": {"a": 8.686, "b": 5.013, "c": 12.768, "beta": 103.09}, "sites": [["V", "8f", 0.0565, 0.0852, 0.912], ["Cr", "8f", 0.1107, 0.4215, 0.0816], ["Cr", "8f", 0.2207, 0.4141, 0.4186], ["Ga", "4e", 0, 0.5644, 0.25], ["Ga", "8f", 0.1762, 0.0938, 0.2493], ["N", "4c", 0.25, 0.25, 0], ["N", "8f", 0.0817, 0.2456, 0.5]]}}, "notes_on_the_results": {"notes": ["Through its 3 N, V shares edges with 1 V and 2 Cr, and corners with 1 V (V–N–V 180°) and 8 Cr. Through its 3 N, each Cr shares edges with 1 V and 2 Cr, and corners with 4 V and 5 Cr (Cr–N–Cr 90 to 180°). That count leaves out Ga.", "The formation energy is relative to bcc V, antiferromagnetic bcc Cr, α-Ga and N₂ molecules.", "In its magnetic order, a distortion shifts atoms by up to 0.04 Å, which is averaged out in the structure that is given. Before that averaging, half of Cr2 has 3 N (1 at 2.00, 1 at 2.02 and 1 at 2.03 Å) and half has 3 N (1 at 2.05, 1 at 2.06 and 1 at 2.07 Å); half of Cr1 has 3 N (1 at 2.00 and 2 at 2.03 Å) and half has 3 N (1 at 2.04, 1 at 2.06 and 1 at 2.07 Å)."]}, "run_times": {"relaxation_and_ground_state": ["The learned potential PET-OMat, first guess at the structure, which DFT may not use (24 atoms): 9 s on 4 vCPUs (Intel Xeon).", "r²SCAN single point, with its SCF unconverged (24 atoms, 36 k-points, spin-polarised): 6.8 min on 4 vCPUs (Intel Xeon).", "r²SCAN single point (24 atoms, 36 k-points, spin-polarised): 3.6 min on 16 vCPUs (Intel Xeon).", "r²SCAN relaxation, 7 runs (spin-polarised): from 55 s (24 atoms, 160 k-points, 3 steps) to 5.0 min (24 atoms, 160 k-points, 7 steps) on 16 vCPUs (Intel Xeon), summing to 21 min.", "r²SCAN single point, 75 runs: from 14 s (24 atoms, 192 k-points, light settings) to 4.8 min (24 atoms, 192 k-points, spin-polarised, light settings) on 16 vCPUs (Intel Xeon), summing to 2.0 h.", "r²SCAN single point with band energies (24 atoms, 320 k-points, bands at 439 k-points, spin-polarised): 4.9 min on 16 vCPUs (Intel Xeon).", "Together these used 40 vCPU-hours."]}}